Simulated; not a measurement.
{"formula": "V6Mo5Al", "space_group": "Immm", "property": "relaxed structure and formation energy", "method": {"name": "r²SCAN", "program": "dft", "known_error": "On alloys and other crystals with few anions or none in our tests, it missed measured formation enthalpies by 0.05 eV per atom and volumes by 1.5% on average. Its competing phases and elements may have used any of our builds. Put on one zero, their energies agreed within 0.13 meV per atom in nine of ten, but about one magnetic run in fifty ended in another state."}, "notes": ["A learned potential took the relaxation's first steps, and DFT finished it. No distortion of lower symmetry was looked for, except any that an order of spins or orbitals brings, so the crystal may be unstable against one.", "The hull is built from a list of measured and predicted phases of these elements, in the same method. Most of those were relaxed by a learned potential and then loosely by DFT, which in a few left the potential's cell as it was.", "In our tests the cohesive energies of 22 transition metals missed by 0.4 eV per atom on average, and a compound carries its elements' errors in proportion.", "The states at the Fermi level are averaged over about 0.1 eV.", "A label such as V1 counts that element's sites, in the structure's order.", "The formation energy is relative to bcc V, bcc Mo and fcc Al.", "Our list of phases has no other structure of this formula, so none was compared."], "values": {"formation_energy_eV_per_atom": -0.169, "energy_above_hull_meV_per_atom": 14, "cohesive_energy_eV_per_atom": 5.15, "band_gap_eV": 0.0, "states_at_fermi_level_per_eV_per_atom": 0.69, "unenhanced_sommerfeld_coefficient_mJ_per_K2_per_mol_of_atoms": 1.64, "density_g_per_cm3": 7.87, "volume_Å3_per_atom": 14.28, "magnetic_order": "none", "dimensions_of_bonding": 3, "is_polar": false, "nearest_neighbours_Å": {"V–Mo": 2.6, "V–Al": 2.68}, "neighbours": {"V1": "6 Mo (2 at 2.60, 2 at 2.62 and 2 at 2.64 Å), 2 Al at 2.68 Å and 6 V (1 at 2.92, 4 at 3.07 and 1 at 3.21 Å)", "V2": "7 Mo at 2.62 to 2.70 Å, 1 Al at 2.70 Å and 6 V at 3.01 to 3.12 Å", "Mo1": "8 V (4 at 2.60 and 4 at 2.67 Å), 2 Al at 3.07 Å and 4 Mo at 3.07 Å", "Mo2": "8 V (6 at 2.62 and 2 at 2.64 Å) and 6 Mo (4 at 3.07 and 2 at 3.10 Å)", "Mo3": "8 V (2 at 2.62, 4 at 2.66 and 2 at 2.70 Å), 2 Al at 2.98 Å and 4 Mo (2 at 3.07 and 2 at 3.10 Å)", "Al": "8 V (4 at 2.68 and 4 at 2.70 Å) and 6 Mo (4 at 2.98 and 2 at 3.07 Å)"}, "lowest_mixture_of_other_formulas": [{"formula": "V2Mo3", "space_group": "R-3m", "share_of_atoms": 0.667, "formation_energy_eV_per_atom": -0.137, "structure_is_from": "Alexandria"}, {"formula": "V3Al", "space_group": "Fm-3m", "share_of_atoms": 0.311, "formation_energy_eV_per_atom": -0.278, "structure_is_from": "our own calculations"}, {"formula": "Mo3Al", "space_group": "Pm-3n", "share_of_atoms": 0.022, "formation_energy_eV_per_atom": -0.257, "structure_is_from": "the Materials Project"}], "energy_above_that_mixture_meV_per_atom": 14}, "structure": {"cell": {"a": 4.295, "b": 6.137, "c": 12.998}, "sites": [["V", "4g", 0, 0.2383, 0], ["V", "8l", 0, 0.2543, 0.3309], ["Mo", "2b", 0, 0.5, 0.5], ["Mo", "4i", 0, 0, 0.169], ["Mo", "4j", 0.5, 0, 0.341], ["Al", "2c", 0.5, 0.5, 0]], "relaxed_in": "r²SCAN", "before_relaxation": {"source": "a calculated one from the Alexandria database", "space_group": "Immm", "cell": {"a": 4.325, "b": 6.167, "c": 13.058}, "sites": [["V", "4g", 0, 0.2381, 0], ["V", "8l", 0, 0.2544, 0.3309], ["Mo", "2b", 0, 0.5, 0.5], ["Mo", "4i", 0, 0, 0.169], ["Mo", "4j", 0.5, 0, 0.3406], ["Al", "2c", 0.5, 0.5, 0]]}}, "notes_on_the_results": {"notes": ["The relaxed crystal is itself among the listed phases, one from Alexandria.", "No lower state came from starting with parallel or opposed spins."]}, "run_times": {"relaxation_and_ground_state": ["The learned potential PET-OMat, first guess at the structure, which DFT may not use (12 atoms): 8 s on 4 vCPUs (AMD EPYC).", "r²SCAN single point, 11 runs: from 6 s (12 atoms, 192 k-points, light settings) to 64 s (24 atoms, 96 k-points, spin-polarised, light settings) on 4 vCPUs, summing to 4.7 min.", "r²SCAN relaxation (12 atoms, 240 k-points, 6 steps): 21 s on 4 vCPUs (Intel Xeon 6975P-C).", "r²SCAN single point with band energies (12 atoms, 243 k-points, bands at 220 k-points): 22 s on 4 vCPUs (AMD EPYC 9R45).", "Together these used 22 vCPU-minutes."]}}